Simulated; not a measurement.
{"formula": "Ce2Pt4BeSi3", "space_group": "P-4m2", "property": "magnetic ground state among collinear orders", "method": {"name": "r²SCAN", "program": "dft", "known_error": "On compounds of Ce, Yb and the actinides in our tests, it told rightly whether a magnet has a net moment or is an antiferromagnet in 29 of 41, and gave moments to 30 of 43 that have no magnetic order. Its competing phases and elements may have used any of our builds. Put on one zero, their energies agreed within 0.13 meV per atom in nine of ten, but about one magnetic run in fifty ended in another state."}, "notes": ["The moments are spins alone, and a site's is that within a sphere whose radius is about 0.4 of its atom's shortest bond.", "The values with spin–orbit coupling rest on a further run, with no atom moved and the spins started along c. All the others leave it out. A small change in Ce's spin doesn't show that the coupling matters little.", "r²SCAN leaves the 4f electron of trivalent Ce at the Fermi level, which can make an insulator a metal. A partly filled 4f shell has several states in r²SCAN, and a calculation can end in one that is up to 0.1 eV per atom above the lowest.", "r²SCAN can give a metal moments that are too large, or that the real one lacks, and can choose the wrong order.", "The moment on Ce is the spin alone, without the orbital moment, which opposes the spin and is usually larger."], "caution": "Some of these results are doubtful; see the notes after them.", "structure": {"cell": {"a": 4.213, "c": 9.813}, "sites": [["Ce", "2g", 0, 0.5, 0.2597], ["Pt", "1a", 0, 0, 0], ["Pt", "1b", 0.5, 0.5, 0], ["Pt", "2g", 0, 0.5, 0.6215], ["Be", "1c", 0.5, 0.5, 0.5], ["Si", "1d", 0, 0, 0.5], ["Si", "2g", 0, 0.5, 0.8672]], "relaxed_in": "r²SCAN", "starting_structure": "a calculated one from the Alexandria database"}, "values": {"magnetic_order": "antiferromagnetic", "kind_of_order_is_decided_in_this_method": true, "net_moment_μB_per_formula_unit": 0.0, "site_moments_μB": {"Ce": [0.84, -0.84]}, "with_spin_orbit": {"sizes_of_spin_moments_μB": {"Ce": 0.81}}, "without_it_on_the_same_k_points": {"sizes_of_spin_moments_μB": {"Ce": 0.85}}, "list_of_orders": [{"order": "spins opposed in none of the Ce–Ce pairs at 4.22 Å, none at 5.56 Å and all at 5.90 Å", "energy_meV_per_magnetic_atom": -5.9}, {"order": "spins opposed in half of the Ce–Ce pairs at 4.22 Å, half at 5.56 Å and half at 5.90 Å", "energy_meV_per_magnetic_atom": -5.0}, {"order": "the ground state's order (spins opposed in all of the Ce–Ce pairs at 4.22 Å, half at 5.56 Å and half at 5.90 Å)", "energy_meV_per_magnetic_atom": -4.3}, {"order": "spins opposed in none of the Ce–Ce pairs at 4.22 Å, all at 5.56 Å and all at 5.90 Å", "energy_meV_per_magnetic_atom": -1.3}, {"order": "parallel spins", "energy_meV_per_magnetic_atom": 0}]}, "ground_state": {"method": "r²SCAN", "program": "dft", "energy_above_hull_meV_per_atom": 4}, "notes_on_the_results": {"notes": ["By their coarse meshes of k-points, the list's energies can be several meV off.", "Spins are opposed in all of the Ce–Ce pairs at 4.21 Å and in half at 5.58 Å. The spins form alternating (110) layers, 3.0 Å apart.", "This is the lowest state found from nine collinear starts. The list's distances and energies, per Ce, are from rougher runs with fewer k-points, on the structure relaxed from parallel spins. With the two compared states relaxed and with the full k-points, this state lies 5.3 meV per Ce below parallel spins. The order that is lowest in the list ends 0.5 meV per Ce above this one. The list leaves out further states, from +4.7 up."]}}